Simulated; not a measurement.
{"formula": "CeRu4P12", "space_group": "Im-3", "property": "relaxed structure and ground state", "method": {"name": "revPBE+D3", "program": "dft", "in_general": "The crystal is relaxed with density functional theory in a plane-wave PAW code, using revPBE+D3, with spin. That is revPBE, a GGA functional, with the D3(BJ) correction for dispersion forces. DFT starts from a learned potential's guess (PET-MAD or PET-OMat) where that lies near the starting structure, and from the starting structure too where the guess goes far. A few collinear magnetic orders are tried wherever a moment survives, and the relaxation keeps the starting symmetry unless such an order lowers it. All this is at 0 K, for perfectly ordered crystals, without zero-point energy, spin–orbit coupling or a Hubbard U."}, "notes": ["Ce's 4f electrons are in the valence. Functionals often place such levels poorly, and we haven't tested revPBE+D3 on them."], "values": {"volume_Å3_per_atom": 14.78, "density_g_per_cm3": 6.06, "formation_energy_eV_per_atom": -0.821, "band_gap_eV": 0.17, "least_direct_gap_eV": 0.19, "magnetic_order": "none"}, "structure": {"cell": {"a": 7.949}, "sites": [["Ce", "2a", 0, 0, 0], ["Ru", "8c", 0.25, 0.25, 0.25], ["P", "24g", 0, 0.144, 0.3569]], "relaxed_in": "revPBE+D3", "starting_structure": "a calculated one from the Materials Project", "before_relaxation": {"space_group": "Im-3", "cell": {"a": 8.055}, "sites": [["Ce", "2a", 0, 0, 0], ["Ru", "8c", 0.25, 0.25, 0.25], ["P", "24g", 0, 0.1433, 0.3565]]}}, "notes_on_the_results": {"notes": ["Relaxed CeRu₄P₁₂: space group Im-3, 17 atoms in the primitive cell, 14.78 Å³ per atom, 6.06 g/cm³", "Neighbours: Ce has 12 P at 3.06 Å and 8 Ru at 3.44 Å. Ru has 6 P at 2.32 Å and 2 Ce at 3.44 Å [RuP₆ octahedron, angles 82 to 98°]. P has 2 P at 2.28 and 2.29 Å, 2 Ru at 2.32 Å and 1 Ce at 3.06 Å. The shortest Ru–Ru distance is 3.97 Å.", "Formation energy: −0.821 eV per atom, from fcc Ce (space group Fm-3m), hcp Ru (space group P6_3/mmc) and black P (space group Cmce; measured enthalpies usually start from red P or else from white P, which lies higher).", "Magnetism: no moments. No lower state came from starting with parallel or opposed spins.", "Band gap (revPBE+D3): 0.17 eV, indirect, from Γ to a point near k = (0.42, 0, 0.28). The least direct gap is 0.19 eV, at Γ. Here k is in the reciprocal axes of the conventional cell."]}, "run_times": {"this_calculation": ["revPBE+D3 single point, 6 runs: from 3 s (17 atoms, 4×4×4 k-mesh, light settings) to 41 s (34 atoms, 32 k-points, spin-polarised, light settings) on 4 vCPUs, summing to 81 s.", "revPBE+D3 single point (34 atoms, 32 k-points, spin-polarised, light settings): 15 s on 16 vCPUs (AMD EPYC).", "revPBE+D3 relaxation (17 atoms, 5×5×5 k-mesh, 5 steps): 18 s on 4 vCPUs (AMD EPYC).", "revPBE+D3 single point with band energies, 3 runs (17 atoms, 5×5×5 k-mesh): from 10 s (bands at 16 k-points) to 11 s (bands at 35 k-points) on 4 vCPUs (Intel Xeon), summing to 31 s.", "s-dftd3, D3 dispersion energies at several volumes (17 atoms): 1 s on 4 vCPUs (AMD EPYC).", "Together these used 13 vCPU-minutes."]}}